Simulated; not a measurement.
{"formula": "Zr10MnBi5", "space_group": "I422", "property": "electric field gradients and quadrupole couplings", "method": {"name": "r²SCAN", "program": "dft", "known_error": "In our tests on 74 crystals, none a known magnet or with a U, 83 quadrupole couplings lay typically 10% from the measured ones, but small ones can be far off, and in four salts with nearly degenerate d orbitals Fe's Mössbauer splittings were mostly 1.6 to 3 times too large."}, "notes": ["The gradients are for atoms at rest. Vzz is the tensor's principal value of largest size. A coupling is the size of eQVzz/h, for the isotope's tabulated quadrupole moment Q (Stone, IAEA, INDC(NDS)-0833, 2021, and for Bi arXiv:2503.19488). A site's number counts its element's sites in the structure's order. The gradients are calculated with harder PAW data than usual, which can change the gradients at elements other than Bi by about a tenth.", "Spin–orbit coupling is left out, which can move the gradients at and beside Bi. In our tests it moved some heavy elements' by next to nothing, and Bi's in Bi₂Se₃ by over half.", "The gradients are those of the magnetic state, whose order, uneven filling of the orbitals or slight distortion can give a site a gradient or an asymmetry that the structure's symmetry forbids. Where it makes a site's atoms differ, the largest is given. An NQR line leaves out the hyperfine field of that order, which would split it.", "The remaining notes are on the crystal's structure and ground state.", "r²SCAN can give a metal moments that are too large, or that the real one lacks, and can choose the wrong order."], "caution": "Some of these results are doubtful; see the notes after them.", "values": {"sites": {"Zr1": {"Vzz_1e21_V_per_m2": 1.96, "asymmetry": 0.79, "isotope": "91Zr", "quadrupole_coupling_size_MHz": 8.33, "highest_NQR_line_MHz": 2.28}, "Zr2": {"Vzz_1e21_V_per_m2": -4.94, "asymmetry": 0.38, "isotope": "91Zr", "quadrupole_coupling_size_MHz": 21.0, "highest_NQR_line_MHz": 6.15}, "Mn": {"Vzz_1e21_V_per_m2": 5.14, "asymmetry": 0.0, "isotope": "55Mn", "quadrupole_coupling_size_MHz": 41.0, "highest_NQR_line_MHz": 12.3}, "Bi1": {"Vzz_1e21_V_per_m2": 6.43, "asymmetry": 0.0, "Vzz_axis": "along c (towards a neighbouring Mn)", "isotope": "209Bi", "quadrupole_coupling_size_MHz": 65.7, "highest_NQR_line_MHz": 10.9}, "Bi2": {"Vzz_1e21_V_per_m2": 28.6, "asymmetry": 0.78, "Vzz_axis": "at 62° to its shortest bond (to Zr)", "isotope": "209Bi", "quadrupole_coupling_size_MHz": 292, "highest_NQR_line_MHz": 46.1}}}, "structure": {"cell": {"a": 11.385, "c": 5.659}, "sites": [["Zr", "4c", 0, 0.5, 0], ["Zr", "16k", 0.076, 0.2181, 0.2391], ["Mn", "2a", 0, 0, 0], ["Bi", "2b", 0, 0, 0.5], ["Bi", "8j", 0.1644, 0.6644, 0.25]], "relaxed_in": "r²SCAN", "starting_structure": "a calculated one, made by putting other elements into a structure from the Materials Project or the Crystallography Open Database and relaxing it with the learned potential PET-OMat"}, "ground_state": {"method": "r²SCAN", "program": "dft", "energy_above_hull_meV_per_atom": 0, "magnetic_order": "antiferromagnetic"}, "notes_on_the_results": {"notes": ["By Löwdin's projections, Bi1's p orbital along the axis of Vzz holds 1.25 electrons, and the two across it 1.25 each on average; Bi2's p orbital along the axis of Vzz holds 1.21 electrons, and the two across it 1.25 each on average. These counts move charge from anions to cations, so they compare only between sites with like neighbours, and to about 0.03 electron. In our tests an imbalance of under 0.2 electron followed the gradient poorly.", "At Zr1, Zr2 and Mn, a coarser mesh of k-points may change the gradient by up to a quarter, or by 0.04 × 10²¹ V/m² where it is small."]}, "run_times": {"this_property": ["r²SCAN single point with electric field gradients, 2 runs (32 atoms, spin-polarised, 800 eV cutoff): 4.0 min (72 k-points) and 9.7 min (160 k-points) on 16 vCPUs (AMD EPYC).", "r²SCAN single point (32 atoms, 160 k-points, spin-polarised): 6.0 min on 16 vCPUs (AMD EPYC).", "Together these used 5.3 vCPU-hours."]}}